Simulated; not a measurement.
{"formula": "Y3PdGa12", "space_group": "P4/mmm", "property": "optical response and colour of a metal", "method": {"name": "r²SCAN", "program": "dft", "known_error": "In our tests on 21 metals, its reflectance near 633 nm missed the measured one by 4 percentage points in the median, but by 19 to 28 in copper, TiN and AuAl₂, and in an earlier test by 38 in VN."}, "notes": ["The spectrum is that of independent particles, without local fields or spin–orbit coupling. The free electrons' damping isn't calculated, but taken as 0.1 eV. The transitions between bands are smeared by 0.1 eV, and their lifetimes, which would smooth peaks and dips, are left out.", "A reflectance is a flat surface's at normal incidence, and the colour is that of its mirror reflection in daylight. They and ε are means over polarisations. The film is free-standing and has that mean ε, and the sunlight is AM1.5G. The sphere is far smaller than the wavelength, and a value for a range is a mean over photon energy.", "The lowest plasmon is taken as the first energy at which ε₁ rises through zero with an ε₂ under 2, or under 5 if that zero is sharp. The strongest peak of energy loss can lie far higher. Over 8 eV ε₁ often grazes zero, so the plasmon can be many eV wide, and another zero could have counted. Its energy hasn't been tested against measurement."], "structure": {"cell": {"a": 4.188, "c": 16.8}, "sites": [["Y", "1a", 0, 0, 0], ["Y", "2g", 0, 0, 0.2619], ["Pd", "1b", 0, 0, 0.5], ["Ga", "1c", 0.5, 0.5, 0], ["Ga", "1d", 0.5, 0.5, 0.5], ["Ga", "2h", 0.5, 0.5, 0.2427], ["Ga", "4i", 0, 0.5, 0.1296], ["Ga", "4i", 0, 0.5, 0.3945]], "relaxed_in": "r²SCAN", "starting_structure": "a calculated one from the Alexandria database"}, "values": {"unscreened_plasma_energy_of_free_electrons_eV": 4.81, "least_unscreened_plasma_energy_over_polarisations_eV": 3.73, "polarisation_of_plasmon_and_onset": "across c", "lowest_plasmon_eV": 14.09, "interband_onset_eV": null, "reflectance_percent": {"450 nm": 68, "550 nm": 68, "633 nm": 69, "650 nm": 69}, "permittivity_at_633_nm": {"ε1": -14, "ε2": 31}, "interband_ε2": {"0.5 eV": 127, "0.75 eV": 75, "1 eV": 50, "1.25 eV": 41, "1.5 eV": 40, "2 eV": 29, "3 eV": 15, "5 eV": 6.9}, "plasmonic_quality_−ε1/ε2_at_633_nm": 0.45, "colour_CIELAB": {"L*": 86, "a*": 0, "b*": 0, "C*": 0}, "sunlight_absorbed_by_an_opaque_piece_percent": 29, "daylight_through_a_10_nm_film_percent": 14, "width_of_hyperbolic_range_eV": 0.0, "absorption_of_a_small_sphere_in_water_um2_per_um3": {"400 to 700 nm": 10, "700 to 1350 nm": 3.2}, "mean_interband_ε2_from_800_to_2500_nm": 60}, "ground_state": {"method": "r²SCAN", "program": "dft", "energy_above_hull_meV_per_atom": 102, "magnetic_order": "none"}, "notes_on_the_results": {"notes": ["The free electrons' plasma energy is 4.81 eV (5.3 across c and 3.7 along c). The plasmon is given for light polarised across c, where the crystal conducts best. With the transitions between bands, the lowest plasmon lies at 14.09 eV, where that polarisation's ε₁ rises through zero and ε₂, with the free electrons' part, is 0.22.", "For light polarised across c, the ε₂ of the transitions between bands is already over 1 at 0.3 eV, the lowest energy that is looked at, so no onset is given. A clear window, in which it stays under 1 just above the plasmon, is looked for only where the plasmon lies under 5 eV.", "At 633 nm, depending on the polarisation, it reflects 68% across c and 71% along c, a contrast of 3 points.", "The absorption of a small sphere of it in water has no strong, clear peak between 0.5 and 5 eV, but rises to 73 μm² per μm³ by 5 eV. The sphere's plasmon needs ε₁ near −3.5 and a small ε₂."]}, "run_times": {"this_property": ["r²SCAN single point with independent-particle optics (16 atoms, 256 k-points, 128-point k-mesh for the optics, 212 bands, k·p interpolation between the k-points): 1.7 min on 4 vCPUs (AMD EPYC)."]}}